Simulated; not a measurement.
{"reaction": "AlH3(NMe3) → AlH3 + NMe3", "what": "Loss of NMe3 from trihydrido(trimethylamine)aluminium as a neutral molecule, in the gas", "ligands": {"NMe3": "trimethylamine"}, "about": "Each species is calculated as one uncharged molecule in vacuum, in its lowest form found, whatever its form in a real solid, liquid or vapour. Molecules are chosen to fill series, and some have never been made.", "series": ["Loss of NMe3 from MH3(NMe3) as a neutral molecule, in the gas", "Loss of L from AlH3L as a neutral molecule, in the gas", "Loss of NMe3 from Al(NMe3)Z3 as a neutral molecule, in the gas"], "method": {"program": "The DFT code, in Gaussian basis sets, with all electrons and scalar relativity (X2C).", "structures": "Shapes, conformers and spins were searched with the learned potential OrbMol-v2. The lowest few of each spin were then relaxed in PBE0-D3(BJ), which also gave the harmonic vibrations. That used x2c-TZVPPall on C and H, and the energies' basis on other atoms.", "energies": "Single points on those structures, each with a search for lower electronic states, in x2c-TZVPPall (quadruple zeta from K on) with added diffuse functions, and with no counterpoise correction. Open shells are unrestricted, and so is a singlet where that lowers it. Each species has the spin that is lowest in ωB97M-V, which is the main method. ωB97M(2) is a double hybrid.", "CCSD(T)": "On restricted Hartree–Fock orbitals, in x2c-TZVPPall, plus MP2's change on going to x2c-QZVPPall with added diffuse functions. Hf to Hg instead have cc-pwCVTZ-PP and cc-pwCVQZ-PP, with core potentials. The valence is correlated, with any shells just under it, and the rest is frozen. It isn't extrapolated to a complete basis.", "thermal_terms": "An ideal gas at 1 bar, of rigid rotors with PBE0-D3(BJ)'s unscaled harmonic vibrations. The entropy of modes under about 100 cm⁻¹ is damped by Grimme's formula. Only one conformer counts, so entropies and free energies of floppy molecules are rough. All the methods share these terms, and the spin–orbit shift.", "charges_and_bond_orders": "Intrinsic charges and spin populations come from the DFT code's own form of intrinsic atomic orbitals, and bond orders are Wiberg–Mayer indices in similar orbitals.", "spin_orbit_coupling": "Only degenerate radicals' first-order lowering is counted, from their PBE0 orbitals, or for a free atom from the DFT code's built-in PBE atom."}, "check_against_measurements": "On 25 measured binding enthalpies of neutral ligands (mostly CO on transition metals, and amines and ethers on group 13), ωB97M-V is off by a mean of 13 kJ/mol (12%), and misses the marks that were set beforehand. Its changes between like molecules are 52% off, and 23 of the 27 clear ones have the right sign. The other methods' mean errors are PBE0-D3(BJ) 14% (a miss), r²SCAN-D4 17% (a miss), ωB97M(2) 27% (a miss), CCSD(T) 9.9% on 18. CCSD(T)'s leaves out 2 cases with a free Cu atom or opposed spins, withheld by a rule made after this check showed that such values can be far off.", "check_of_the_search": "Of 139 random reactions that were searched again, with 2.5 times the effort and other random starts, 0 of 263 species and 2 of 32 saddles came out over 4 kJ/mol lower. The largest fall in a barrier was 41 kJ/mol (13%). The reaction enthalpies moved by a mean of 0.1 kJ/mol (0.04%). That leaves out 1 whose repeat hadn't ended.", "products_less_reactants": {"enthalpy_at_298_K_kJ_per_mol": {"ωB97M-V": 136.2, "PBE0-D3(BJ)": 136.3, "r²SCAN-D4": 139.1, "ωB97M(2)": 137.0, "CCSD(T)": 138.4}, "agreement": "The 5 values agree on its sign. They span 3 kJ/mol, or 2% of ωB97M-V's.", "its_parts_kJ_per_mol": {"ωB97M-V electronic energy": 146.6, "spin–orbit shift": 0.0, "PBE0-D3(BJ) zero-point energy": -13.8, "heating to 298 K": 3.4}, "PBE0-D3(BJ)_entropy_at_298_K_J_per_mol_K": 151, "ωB97M-V_Gibbs_energy_at_1_bar_kJ_per_mol": {"298 K": 91, "500 K": 61, "700 K": 32}, "D3(BJ)_dispersion's_part_of_PBE0's_value_kJ_per_mol": 12.8}, "the_broken_bond_in_PBE0-D3(BJ)": {"ligand": "NMe3", "distances_Å": {"Al–N": 2.051}, "bond_order": 0.41, "relaxed_force_constant_N_per_m": 120, "ligand's_intrinsic_charge_e": 0.27, "ligand's_Bader_charge_e": 0.0, "electronic_energy_to_part_the_unrelaxed_fragments_kJ_per_mol": 169, "their_relaxation_afterwards_kJ_per_mol": {"the rest": -18, "the ligand": -4}}, "ceilings_on_the_rate": {"method": "A rough ceiling, as no path was searched: the equilibrium constant, times the rate at which the two products would rejoin if every collision of hard spheres 5 Å across did so, and at most kT/h. A barrier to rejoining, a change of spin or the need to line up makes the real rate lower, perhaps by powers of ten. It's the forward rate alone, in the high-pressure limit, so a small molecule at a reactor's pressure can be far slower, and a surface far faster. The rates aren't checked against measurements, and an error of 10 kJ/mol changes one 8-fold at 300 °C. The methods share their entropies, whose error can be tenfold too, and isn't in the spread.", "200 °C": {"log10_of_the_rate_per_s": {"ωB97M-V": 2.8, "PBE0-D3(BJ)": 2.8, "r²SCAN-D4": 2.5, "ωB97M(2)": 2.7, "CCSD(T)": 2.5}, "spread_across_methods_in_powers_of_ten": 0.3, "in_ωB97M-V": {"set_by": "the products' parting", "ΔH_kJ_per_mol": 135, "log10_of_the_prefactor_of_exp(−ΔH/RT)_per_s": 17.6}}, "300 °C": {"log10_of_the_rate_per_s": {"ωB97M-V": 5.3, "PBE0-D3(BJ)": 5.3, "r²SCAN-D4": 5.1, "ωB97M(2)": 5.3, "CCSD(T)": 5.1}, "spread_across_methods_in_powers_of_ten": 0.3, "in_ωB97M-V": {"set_by": "the products' parting", "ΔH_kJ_per_mol": 133, "log10_of_the_prefactor_of_exp(−ΔH/RT)_per_s": 17.5}}, "400 °C": {"log10_of_the_rate_per_s": {"ωB97M-V": 7.1, "PBE0-D3(BJ)": 7.1, "r²SCAN-D4": 6.9, "ωB97M(2)": 7.0, "CCSD(T)": 6.9}, "spread_across_methods_in_powers_of_ten": 0.2, "in_ωB97M-V": {"set_by": "the products' parting", "ΔH_kJ_per_mol": 132, "log10_of_the_prefactor_of_exp(−ΔH/RT)_per_s": 17.3}}}, "species": [{"species": "AlH3(NMe3)", "name": "trihydrido(trimethylamine)aluminium", "formula": "C3H12AlN", "spin": "singlet", "starts_relaxed": {"by the learned potential": 32, "by DFT, until clearly higher": 1}, "in_PBE0-D3(BJ)": {"bonds_to_the_centre": [{"ligand": "H", "count": 3, "distances_Å": {"Al–H": 1.604}, "bond_order": 0.91, "relaxed_force_constant_N_per_m": 191, "ligand's_intrinsic_charge_e": -0.26}, {"ligand": "NMe3", "count": 1, "distances_Å": {"Al–N": 2.051}, "bond_order": 0.41, "relaxed_force_constant_N_per_m": 120, "ligand's_intrinsic_charge_e": 0.27}], "angles_degrees": {"H–Al–H": [117], "H–Al–N": [100]}, "centre's_charge_e": {"intrinsic": 0.51, "Bader": 2.27}, "dipole_moment_D": 5.13, "highest_filled_level_eV": -7.35, "orbital_gap_eV": 6.91, "zero_point_energy_kJ_per_mol": 377.9, "entropy_at_298_K_J_per_mol_K": 344, "strongest_harmonic_infrared_bands_[cm⁻¹,km/mol]": [[761, 884], [1500, 46], [1825, 623], [1844, 48], [3034, 98]], "atoms_Å": "Al 0.000 0.000 0.000; H -0.174 0.945 -1.284; H 1.366 -0.833 0.115; H -1.328 -0.677 0.594; C -0.821 2.321 1.496; N 0.338 1.425 1.436; C 0.528 0.757 2.728; C 1.543 2.181 1.077; H -0.963 2.790 0.523; H -0.671 3.095 2.257; H -1.710 1.741 1.739; H 0.712 1.493 3.518; H -0.365 0.181 2.967; H 1.376 0.077 2.659; H 1.395 2.650 0.105; H 1.751 2.952 1.827; H 2.389 1.498 1.013"}}, {"species": "AlH3", "name": "aluminium trihydride", "formula": "H3Al", "spin": "singlet", "starts_relaxed": {"by the learned potential": 16, "by DFT, until clearly higher": 3}, "in_PBE0-D3(BJ)": {"bonds_to_the_centre": [{"ligand": "H", "count": 3, "distances_Å": {"Al–H": 1.584}, "bond_order": 0.93, "relaxed_force_constant_N_per_m": 212, "ligand's_intrinsic_charge_e": -0.23}], "angles_degrees": {"H–Al–H": [120]}, "centre's_charge_e": {"intrinsic": 0.7, "Bader": 2.22}, "dipole_moment_D": 0.0, "highest_filled_level_eV": -8.57, "orbital_gap_eV": 6.8, "zero_point_energy_kJ_per_mol": 48.1, "entropy_at_298_K_J_per_mol_K": 208, "strongest_harmonic_infrared_bands_[cm⁻¹,km/mol]": [[702, 324], [785, 414], [1927, 516]], "atoms_Å": "Al 0.000 0.000 0.000; H 0.311 0.949 -1.230; H 1.128 -0.303 1.071; H -1.438 -0.645 0.160"}}, {"species": "NMe3", "name": "trimethylamine", "formula": "C3H9N", "smiles": "CN(C)C", "spin": "singlet"}], "run_times": ["search over shapes, conformers and spins, with the learned potential OrbMol-v2, 3 runs (4 to 17 atoms): 11 to 85 s each on 4 vCPUs (AMD EPYC, Intel Xeon).", "PBE0-D3(BJ) relaxations and vibrations, in the DFT code (17 atoms): 55 s on 8 vCPUs (AMD EPYC).", "single points in four functionals, with PBE0's charges and bond orders, in the DFT code (17 atoms): 51 s on 8 vCPUs (AMD EPYC).", "PBE0-D3(BJ) relaxations and vibrations, in the DFT code, 2 runs (4 to 13 atoms): 19 to 22 s each on 4 vCPUs (AMD EPYC).", "single points in four functionals, with PBE0's charges and bond orders, in the DFT code, 2 runs (4 to 13 atoms): 12 to 40 s each on 4 vCPUs (AMD EPYC).", "CCSD(T) in a triple-zeta basis, and MP2 in a quadruple-zeta one, in the DFT code (17 atoms): 55 s on 16 vCPUs (AMD EPYC).", "CCSD(T) in a triple-zeta basis, and MP2 in a quadruple-zeta one, in the DFT code (4 atoms): 5 s on 4 vCPUs (AMD EPYC).", "CCSD(T) in a triple-zeta basis, and MP2 in a quadruple-zeta one, in the DFT code (13 atoms): 22 s on 8 vCPUs (AMD EPYC).", "PBE0-D3(BJ) single points of the two unrelaxed fragments, in the DFT code (4 atoms): 5 s on 4 vCPUs (AMD EPYC)."]}